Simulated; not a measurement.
{"formula": "Ni12GaAs3", "space_group": "P4/mmm", "property": "relaxed structure and formation energy", "method": {"name": "r²SCAN", "program": "dft", "known_error": "On alloys and other crystals with few anions or none in our tests, it missed measured formation enthalpies by 0.05 eV per atom and volumes by 1.5% on average. Its competing phases and elements may have used any of our builds. Put on one zero, their energies agreed within 0.13 meV per atom in nine of ten, but about one magnetic run in fifty ended in another state."}, "notes": ["A learned potential took the relaxation's first steps, and DFT finished it. No distortion of lower symmetry was looked for, except any that an order of spins or orbitals brings, so the crystal may be unstable against one.", "The hull is built from a list of measured and predicted phases of these elements, in the same method. Most of those were relaxed by a learned potential and then loosely by DFT, which in a few left the potential's cell as it was.", "In our tests the cohesive energies of 22 transition metals missed by 0.4 eV per atom on average, and a compound carries its elements' errors in proportion.", "The states at the Fermi level are averaged over about 0.1 eV.", "A label such as Ni1 counts that element's sites, in the structure's order.", "Our list of phases has no other structure of this formula, so none was compared."], "structure": {"cell": {"a": 3.546, "c": 14.179}, "sites": [["Ni", "1a", 0, 0, 0], ["Ni", "1b", 0, 0, 0.5], ["Ni", "2g", 0, 0, 0.2522], ["Ni", "4i", 0, 0.5, 0.126], ["Ni", "4i", 0, 0.5, 0.3753], ["Ga", "1c", 0.5, 0.5, 0], ["As", "1d", 0.5, 0.5, 0.5], ["As", "2h", 0.5, 0.5, 0.2458]], "relaxed_in": "r²SCAN", "before_relaxation": {"source": "a calculated one from the Alexandria database", "space_group": "P4/mmm", "cell": {"a": 3.589, "c": 14.339}, "sites": [["Ni", "1a", 0, 0, 0], ["Ni", "1b", 0, 0, 0.5], ["Ni", "2g", 0, 0, 0.2523], ["Ni", "4i", 0, 0.5, 0.126], ["Ni", "4i", 0, 0.5, 0.3752], ["Ga", "1c", 0.5, 0.5, 0], ["As", "1d", 0.5, 0.5, 0.5], ["As", "2h", 0.5, 0.5, 0.2458]]}}, "values": {"formation_energy_eV_per_atom": -0.172, "energy_above_hull_meV_per_atom": 48, "cohesive_energy_eV_per_atom": 4.38, "band_gap_eV": 0.0, "states_at_fermi_level_per_eV_per_atom": 0.6, "unenhanced_sommerfeld_coefficient_mJ_per_K2_per_mol_of_atoms": 1.42, "density_g_per_cm3": 9.3, "volume_Å3_per_atom": 11.14, "magnetic_order": "none", "dimensions_of_bonding": 3, "is_polar": false, "nearest_neighbours_Å": {"Ni–As": 2.46, "Ni–Ni": 2.49, "Ni–Ga": 2.51}, "neighbours": {"Ni1": "4 Ga at 2.51 Å and 8 Ni at 2.52 Å [cuboctahedron]", "Ni2, Ni3 and Ni5": "8 Ni at 2.49 to 2.52 Å and 4 As at 2.50 to 2.55 Å", "Ni4": "2 As at 2.46 Å, 8 Ni (4 at 2.51 and 4 at 2.52 Å) and 2 Ga at 2.52 Å", "Ga": "12 Ni (4 at 2.51 and 8 at 2.52 Å) [cuboctahedron]", "As1 and As2": "12 Ni at 2.46 to 2.55 Å [AsNi₁₂ cuboctahedron]"}, "shortest_distances_of_other_pairs_Å": {"Ga–Ga": 3.55}, "lowest_mixture_of_other_formulas": [{"formula": "Ni5GaAs", "space_group": "P4/mmm", "share_of_atoms": 0.438, "formation_energy_eV_per_atom": -0.284, "structure_is_by_analogy": true}, {"formula": "Ni12As5", "space_group": "I4/m", "share_of_atoms": 0.425, "formation_energy_eV_per_atom": -0.224, "structure_is_by_analogy": true}, {"formula": "Ni", "share_of_atoms": 0.138}], "energy_above_that_mixture_meV_per_atom": 48}, "notes_on_the_results": {"notes": ["Through their 4 As, Ni2, Ni3 and Ni5 each share edges with 12 Ni, and corners with 20 Ni (Ni–As–Ni 118 to 180°). Through its 2 As, Ni4 shares edges with 3 Ni, and corners with 16 Ni (Ni–As–Ni 61 to 178°). That count leaves out Ga.", "The formation energy is relative to ferromagnetic fcc Ni, α-Ga and black As (not its usual form).", "The relaxed crystal is itself among the listed phases, one from Alexandria.", "No lower state came from starting with parallel or opposed spins. The first, coarse run had moments, which died in the relaxation."]}, "run_times": {"relaxation_and_ground_state": ["The learned potential PET-OMat, first guess at the structure, which DFT may not use (16 atoms): 7 s on 4 vCPUs (Intel Xeon).", "r²SCAN single point, 9 runs (16 atoms): from 25 s (50 k-points, spin-polarised) to 3.1 min (196 k-points, spin-polarised, light settings) on 4 vCPUs (Intel Xeon), summing to 12 min.", "r²SCAN single point, 3 runs: from 13 s (16 atoms, 1,176 k-points) to 44 s (32 atoms, 100 k-points, spin-polarised, light settings) on 16 vCPUs, summing to 76 s.", "r²SCAN relaxation, 2 runs (16 atoms, 256 k-points, spin-polarised, 6 steps): 21 to 39 s each on 16 vCPUs.", "r²SCAN single point with band energies (16 atoms, 256 k-points, bands at 141 k-points): 22 s on 16 vCPUs (Intel Xeon).", "Together these used 91 vCPU-minutes."]}}